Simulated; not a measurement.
{"formula": "CrV2O6", "space_group": "Pc", "property": "orbital make-up of the electronic states", "method": {"name": "r²SCAN+U (U = 1 eV on Cr and 1 eV on V), with Löwdin's projections of the states", "program": "our DFT code", "known_error": "In our tests on eleven compounds of Cr to Ni, VASP's U, which acts on other orbitals than our DFT code's, gave the d states 1 to 9 points more of the valence edge, in one made the lowest empty state another band's, and moved the d states' centre up by up to 0.4 eV and the anion's p down by up to 0.6 in the five where those were compared, while another choice of orbitals often changes a share by 10 to 60% of itself."}, "notes": ["Our DFT code projects the states on free atoms' orbitals, made orthogonal by Löwdin's method, and our own script averages over energy, so counts and shares are approximate.", "A shell's centre is the mean energy of the middle 80% of its filled states, over all its element's atoms, and its marks are the means around their 10% and 90% points. Its count includes its share of the bonds, so a formally empty shell has one too.", "What a shell has below the lowest energy that is counted, as in the 2s bands of N, O and F, is left out, so its count can be short.", "Energies are from the valence-band top, and states are counted down to −12 eV. A shell may have gaps between its marks, so its centre is a mean and needn't be a level. Weight in a distant band can pull a mark far out, and the centre too.", "The U lowers the filled states of the shell that it acts on and raises the empty ones, so these figures depend on its size.", "The shares of the highest filled and the lowest empty state are means over any states that are degenerate with them. Those within 0.3 eV can differ, since a flatter band nearby can outweigh that state.", "The rest of the states lies in shells that aren't named, such as most elements' outer s, or in no orbital, as between the atoms. Most metals' empty p shells aren't projected on, so their neighbours' counts and shares take in part of that weight.", "The remaining notes are on the crystal's structure and ground state.", "In our tests on oxides, the gap in r²SCAN with a U missed measured ones by 0.5 eV on average, and was about as often too wide as too narrow.", "r²SCAN+U can choose the wrong magnetic order, or give one to a crystal that really has none.", "With a U, an order of the d orbitals can distort a crystal far more than it really does."], "caution": "The crystal's structure or ground state is in some doubt; see the notes after the results.", "values": {"filled_shells": {"Cr 3d": {"electrons_per_atom": 4.0, "centre_eV": -2.81, "lower_mark_eV": -6.0, "upper_mark_eV": -0.6}, "V 3d": {"electrons_per_atom": 2.9, "centre_eV": -4.24, "lower_mark_eV": -6.4, "upper_mark_eV": -0.5}, "O 2p": {"electrons_per_atom": 4.8, "centre_eV": -4.09, "lower_mark_eV": -6.3, "upper_mark_eV": -1.9}}, "shares_within_0.3_eV_of_the_valence_band_top_percent": {"V 3d": 66, "O 2p": 23, "Cr 3d": 9, "the rest": 2}, "shares_within_0.3_eV_of_the_conduction_band_bottom_percent": {"V 3d": 74, "O 2p": 18, "Cr 3d": 6, "the rest": 3}, "shares_of_the_highest_filled_state_percent": {"V 3d": 67, "O 2p": 25, "Cr 3d": 6, "the rest": 3}, "shares_of_the_lowest_empty_state_percent": {"V 3d": 74, "O 2p": 16, "Cr 3d": 7, "the rest": 2}, "other_spins_edge_below_the_valence_band_top_eV": 1.03, "other_spins_edge_above_the_conduction_band_bottom_eV": 0.45, "top_and_bottom_have_opposite_spins": false}, "structure": {"cell": {"a": 4.529, "b": 4.522, "c": 9.808, "beta": 117.08}, "sites": [["Cr", "2a", 0, 0.2366, 0], ["V", "2a", 0.3284, 0.2049, 0.3316], ["V", "2a", 0.6534, 0.3012, 0.6601], ["O", "2a", 0.03, 0.047, 0.8288], ["O", "2a", 0.3158, 0.4525, 0.505], ["O", "2a", 0.3685, 0.0441, 0.1683], ["O", "2a", 0.6349, 0.4422, 0.8236], ["O", "2a", 0.6979, 0.0595, 0.5027], ["O", "2a", 0.9689, 0.449, 0.1673]], "relaxed_in": "r²SCAN+U (U = 1 eV on Cr and 1 eV on V)", "starting_structure": "a guess, made by putting other elements into another crystal's structure, and relaxing or resizing it with learned potentials"}, "ground_state": {"method": "r²SCAN+U", "program": "our DFT code", "energy_above_hull_meV_per_atom": 30, "magnetic_order": "ferromagnetic"}, "notes_on_the_results": {"notes": ["The remaining notes are on the crystal's structure and ground state.", "The crystal's relaxation began in space group P2_1/c with 18 atoms in the primitive cell, and didn't keep that symmetry.", "The electrons with a U may settle in several states, and this is the lowest that a search found in this cell."]}, "run_times": {"this_property": ["Our DFT code, r²SCAN+U single point with density of states (18 atoms, 196 k-points, 1,008-point k-mesh for the density of states, spin-polarised): 2.2 min on 16 vCPUs (AMD EPYC)."]}}